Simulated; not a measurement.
{"formula": "Cd4Te2SeS", "space_group": "I-42m", "property": "self-trapping of a carrier as a small polaron", "of": {"carrier": "hole"}, "method": {"name": "r²SCAN+rVV10 supercell at one k-point, searched from several distortions in PBEsol, with the carrier's self-interaction avoided by taking its energy from an orbital of the distorted, neutral cell and its forces from a run with a twentieth of it", "program": "VASP 6.6.1, with our DFT code for the permittivities", "known_error": "In 34 cases in oxides and halides, of which only three were free holes, it agreed with measurement on whether a carrier traps itself."}, "notes": ["The values leave out spin–orbit coupling.", "The remaining notes are on the crystal's structure and ground state.", "Without spin–orbit coupling, a narrow gap in r²SCAN+rVV10 of a compound of Sb, Te, Hg or Tl can be too wide as well as too narrow.", "With spin–orbit coupling a gap in r²SCAN+rVV10 is usually too narrow, so it needn't be nearer the real one than the gap without."], "structure": {"cell": {"a": 6.262, "c": 12.422}, "sites": [["Cd", "8i", 0.2426, 0.2426, 0.3871], ["Te", "4d", 0, 0.5, 0.25], ["Se", "2a", 0, 0, 0], ["S", "2b", 0, 0, 0.5]], "relaxed_in": "r²SCAN+rVV10", "starting_structure": "a calculated one from the Alexandria database"}, "values": {"trapping_energy_eV": 0.0}, "ground_state": {"method": "r²SCAN+rVV10", "program": "our DFT code", "energy_above_hull_meV_per_atom": 26, "magnetic_order": "none"}, "notes_on_the_results": {"notes": ["The supercell has 48 atoms, and its images lie 11.7 Å apart. In that cell, at one mean-value k-point, away from Γ, VASP relaxed four starting distortions with PBEsol, in which none bound the hole, and then the likeliest of them with r²SCAN+rVV10. In r²SCAN+rVV10, at that k-point, the undistorted cell's highest filled orbital is 61% on Te, 18% on Cd, 11% on Se and 10% on S, counting only what lies within spheres about the atoms.", "No self-trapped hole was found. From the likeliest starting structure it spread too far to count as localised in both functionals, even when the forces that it exerts on the atoms were artificially increased. So the trapping energy is given as 0. A large polaron, wider than the cell, isn't ruled out.", "A starting distortion around a single atom was calculated for Te, Se and S, and for no other element. The valence-band top is mixed with Cd's 4d levels, which r²SCAN+rVV10 puts too high. That favours a free hole, so a hole that would trap itself may have been missed."]}, "run_times": {"this_property": ["Our DFT code, r²SCAN single point, 2 runs (8 atoms): 8 s (36 k-points) and 11 s (147 k-points) on 4 vCPUs (Intel Xeon).", "Our DFT code, r²SCAN single point with band energies, 2 runs (8 atoms, 5×5×5 k-mesh): 9 s (bands at 3 k-points) and 32 s (bands at 61 k-points) on 4 vCPUs (Intel Xeon).", "Our DFT code, r²SCAN DFPT Γ-point phonons, permittivity and Born charges with their ground state (8 atoms, 5×5×5 k-mesh, 9×9×9 k-mesh for the density and further k-points of its own for the field's response): 3.0 min on 4 vCPUs (Intel Xeon 6975P-C)."]}}